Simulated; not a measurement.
{"formula": "Y6Te2S", "space_group": "C2/m", "property": "magnetic ground state among collinear orders", "method": {"name": "r²SCAN+rVV10", "program": "dft", "known_error": "On metals with no moment on V to Ni or in an f shell in our tests, it told rightly whether a magnet has a net moment or is an antiferromagnet in 4 of 7, gave moments to 7 of 18 that have no magnetic order, and made weak magnets' moments several times too large. Its competing phases and elements may have used any of our builds. Put on one zero, their energies agreed within 0.13 meV per atom in nine of ten, but about one magnetic run in fifty ended in another state."}, "notes": ["The values leave out spin–orbit coupling."], "values": {"magnetic_order": "none", "kind_of_order_is_decided_in_this_method": true, "net_moment_μB_per_formula_unit": 0.0}, "structure": {"cell": {"a": 12.367, "b": 4.044, "c": 9.78, "beta": 91.17}, "sites": [["Y", "4i", 0.0588, 0, 0.2669], ["Y", "4i", 0.3633, 0, 0.0496], ["Y", "4i", 0.3625, 0, 0.4552], ["Te", "4i", 0.246, 0, 0.7532], ["S", "2a", 0, 0, 0]], "relaxed_in": "r²SCAN+rVV10", "starting_structure": "a calculated one from the Alexandria database"}, "ground_state": {"method": "r²SCAN+rVV10", "program": "dft", "energy_above_hull_meV_per_atom": 15}, "notes_on_the_results": {"notes": ["No lower state came from starting with parallel or opposed spins. The relaxation ended with a net 0.26 μB in its cell of 9 atoms, which counts as only a trace, so the final run had no spin."]}}